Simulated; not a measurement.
{"formula": "La2Pd2O7", "space_group": "Fd-3m", "property": "infrared spectrum", "method": {"name": "r²SCAN, from the harmonic vibrations at Γ and the Born charges", "program": "dft", "known_error": "In our tests of r²SCAN on 200 measured infrared and Raman lines of 41 crystals, half of the frequencies were within 1.6% and nine in ten within 7%, soft ones worst, but no intensity was compared with a measurement."}, "notes": ["By symmetry, the optical modes are A1g + Eg + 4T2g, seen in Raman spectra alone; 7T1u, seen in infrared spectra alone; and 3A2u + 3Eu + 2T1g + 4T2u, seen in neither.", "Only a few kinds of bond are examined in naming a mode's motion, so it may also stretch others.", "The lines are at their harmonic, transverse frequencies. Stability away from Γ wasn't calculated. Intensities are areas, averaged over directions and for a mole of the formula as it's written. A relative one has the largest as 100, and is null where symmetry forbids the line. Only the main shares of the kinetic energy are given."], "caution": "The crystal's structure or ground state is in some doubt; see the notes after the results.", "values": {"infrared_active_lines": 7, "strongest_line_cm-1": 522, "its_intensity_km_per_mol": 4290, "total_intensity_km_per_mol": 7685, "highest_polar_longitudinal_frequency_cm-1": 587, "lines": [{"frequency_cm-1": 52, "symmetry": "T2u", "relative_intensity": null, "raman_active": false, "kinetic_energy": "La 96%"}, {"frequency_cm-1": 105, "symmetry": "Eu", "relative_intensity": null, "raman_active": false, "kinetic_energy": "La 84%"}, {"frequency_cm-1": 110, "symmetry": "T1u", "relative_intensity": 11, "raman_active": false, "kinetic_energy": "La 46%, Pd 40%"}, {"frequency_cm-1": 146, "symmetry": "T1u", "relative_intensity": 8, "raman_active": false, "kinetic_energy": "La 83%"}, {"frequency_cm-1": 193, "symmetry": "T2u", "relative_intensity": null, "raman_active": false, "kinetic_energy": "Pd 84%"}, {"frequency_cm-1": 225, "symmetry": "T1u", "relative_intensity": 0, "raman_active": false, "kinetic_energy": "Pd 62%, O 27%"}, {"frequency_cm-1": 229, "symmetry": "T1g", "relative_intensity": null, "raman_active": false, "kinetic_energy": "O 100%"}, {"frequency_cm-1": 233, "symmetry": "Eu", "relative_intensity": null, "raman_active": false, "kinetic_energy": "Pd 66%, O 19%, La 16%"}, {"frequency_cm-1": 238, "symmetry": "A2u", "relative_intensity": null, "raman_active": false, "kinetic_energy": "Pd 83%"}, {"frequency_cm-1": 298, "symmetry": "A2u", "relative_intensity": null, "raman_active": false, "kinetic_energy": "La 94%"}, {"frequency_cm-1": 299, "symmetry": "T2g", "relative_intensity": null, "raman_active": true, "kinetic_energy": "O 100%"}, {"frequency_cm-1": 303, "symmetry": "T1u", "relative_intensity": 19, "raman_active": false, "kinetic_energy": "O 75%, Pd 24%"}, {"frequency_cm-1": 308, "symmetry": "T2u", "relative_intensity": null, "raman_active": false, "kinetic_energy": "O 90%"}, {"frequency_cm-1": 394, "symmetry": "T1u", "relative_intensity": 39, "raman_active": false, "kinetic_energy": "O 86%"}, {"frequency_cm-1": 395, "symmetry": "Eg", "relative_intensity": null, "raman_active": true, "kinetic_energy": "O 100%"}, {"frequency_cm-1": 420, "symmetry": "T2g", "relative_intensity": null, "raman_active": true, "kinetic_energy": "O 100%"}, {"frequency_cm-1": 486, "symmetry": "A1g", "relative_intensity": null, "raman_active": true, "kinetic_energy": "O 100%"}, {"frequency_cm-1": 490, "symmetry": "A2u", "relative_intensity": null, "raman_active": false, "kinetic_energy": "O 89%"}, {"frequency_cm-1": 492, "symmetry": "T1u", "relative_intensity": 2, "raman_active": false, "kinetic_energy": "O 92%", "motion": "stretches Pd–O"}, {"frequency_cm-1": 515, "symmetry": "Eu", "relative_intensity": null, "raman_active": false, "kinetic_energy": "O 78%, Pd 22%", "motion": "stretches Pd–O"}, {"frequency_cm-1": 522, "symmetry": "T1u", "relative_intensity": 100, "raman_active": false, "kinetic_energy": "O 80%, Pd 20%", "motion": "stretches Pd–O"}, {"frequency_cm-1": 533, "symmetry": "T2u", "relative_intensity": null, "raman_active": false, "kinetic_energy": "O 93%", "motion": "stretches Pd–O"}, {"frequency_cm-1": 538, "symmetry": "T2g", "relative_intensity": null, "raman_active": true, "kinetic_energy": "O 100%"}, {"frequency_cm-1": 539, "symmetry": "T1g", "relative_intensity": null, "raman_active": false, "kinetic_energy": "O 100%", "motion": "stretches Pd–O"}, {"frequency_cm-1": 575, "symmetry": "T2g", "relative_intensity": null, "raman_active": true, "kinetic_energy": "O 100%", "motion": "stretches Pd–O"}]}, "structure": {"origin_choice": 2, "cell": {"a": 10.509}, "sites": [["La", "16c", 0, 0, 0], ["Pd", "16d", 0.5, 0.5, 0.5], ["O", "8a", 0.125, 0.125, 0.125], ["O", "48f", 0.42, 0.125, 0.125]], "relaxed_in": "r²SCAN", "starting_structure": "a calculated one from the Alexandria database"}, "ground_state": {"method": "r²SCAN", "program": "dft", "energy_above_hull_meV_per_atom": 0, "magnetic_order": "none"}, "notes_on_the_results": {"notes": ["The Born charges, as means over directions and each element's atoms, are 4.21 for La, 2.91 for Pd and −2.03 for O. A line's dipole needn't follow from the mean Born charges, since their principal values run from 1.07 to 3.82 for Pd and from −3.21 to −1.23 for O. A flat surface's strongest phonon polariton, at which the permittivity is −1, lies at 580 cm⁻¹.", "The remaining notes are on the crystal's structure and ground state.", "In our tests on compounds of Rh, Ir, Pd, Pt or Au with oxygen or a halogen, so narrow a gap in r²SCAN was typically 45 to 65% narrower than HSE06's, which may itself be too wide."]}, "run_times": {"this_property": ["r²SCAN DFPT Γ-point phonons, permittivity and Born charges with their ground state (22 atoms, 5×5×5 k-mesh, further k-points of its own for the field's response): 57 s on 16 vCPUs (AMD EPYC)."]}}